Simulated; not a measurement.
{"series": "Loss of NH2 from Ge(NH2)3Z as a radical, in the gas", "what_changes": "the ligand Z, which stays", "about": "These values are gathered from the members' own records, and the series may have further members that aren't given here. A pair of members is compared in the methods that have both. The methods disagree on it if two put it in opposite orders, each by more than any stated margin, and it's otherwise too close to tell if one is within that margin. Signs are counted likewise. A percentage is null where the mean size is within the margin. Agreement between methods doesn't show that they're right.", "quantities": [{"quantity": "the reaction's enthalpy at 298 K, in kJ/mol", "methods_and_checks": ["Single points, in Gaussian bases, on PBE0-D3(BJ) structures, with shared vibrational and spin–orbit terms. CCSD(T) is in a triple-zeta basis, with MP2's correction to quadruple zeta. A member may never have been made. The check that follows covers only the members that are marked as within it. On 36 measured main-group bond enthalpies (nearly all to H, halogens or alkyls, and none of them to Ga or In), ωB97M-V is off by a mean of 10 kJ/mol (3.1%), and passes the marks that were set beforehand."], "members": [{"member": "GeMe(NH2)3 (Z = Me)", "ωB97M-V": 366.5, "PBE0-D3(BJ)": 353.7, "r²SCAN-D4": 339.6, "ωB97M(2)": 376.1, "CCSD(T)": 372.8}, {"member": "GeCl(NH2)3 (Z = Cl)", "ωB97M-V": 361.8, "PBE0-D3(BJ)": 350.4, "r²SCAN-D4": 336.2, "ωB97M(2)": 371.3, "CCSD(T)": 368.6}, {"member": "Ge(NH2)4 (Z = NH2, amido)", "ωB97M-V": 367.3, "PBE0-D3(BJ)": 353.7, "r²SCAN-D4": 338.4, "ωB97M(2)": 377.4, "CCSD(T)": 375.2}], "agreement": {"margin": 4.0, "all methods": {"on_each_member's_sign": {"agree": 3, "disagree": 0}, "on_each_pair's_order": {"agree": 0, "disagree": 0, "too_close_to_tell": 3}}, "PBE0-D3(BJ) against ωB97M-V": {"on_each_member's_sign": {"agree": 3, "disagree": 0}, "on_each_pair's_order": {"agree": 0, "disagree": 0, "too_close_to_tell": 3}, "mean_difference": -12.6, "mean_absolute_difference_as_percent_of_the_mean_size": 3.5, "mean_absolute_difference_in_changes_between_members_as_percent_of_their_mean_size": null}, "r²SCAN-D4 against ωB97M-V": {"on_each_member's_sign": {"agree": 3, "disagree": 0}, "on_each_pair's_order": {"agree": 0, "disagree": 0, "too_close_to_tell": 3}, "mean_difference": -27.1, "mean_absolute_difference_as_percent_of_the_mean_size": 7.4, "mean_absolute_difference_in_changes_between_members_as_percent_of_their_mean_size": null}, "ωB97M(2) against ωB97M-V": {"on_each_member's_sign": {"agree": 3, "disagree": 0}, "on_each_pair's_order": {"agree": 2, "disagree": 0, "too_close_to_tell": 1}, "mean_difference": 9.73, "mean_absolute_difference_as_percent_of_the_mean_size": 2.7, "mean_absolute_difference_in_changes_between_members_as_percent_of_their_mean_size": null}, "CCSD(T) against ωB97M-V": {"on_each_member's_sign": {"agree": 3, "disagree": 0}, "on_each_pair's_order": {"agree": 2, "disagree": 0, "too_close_to_tell": 1}, "mean_difference": 7.0, "mean_absolute_difference_as_percent_of_the_mean_size": 1.9, "mean_absolute_difference_in_changes_between_members_as_percent_of_their_mean_size": null}}}, {"quantity": "the length of the bond that breaks, in Å", "methods_and_checks": ["Relaxed in PBE0-D3(BJ), in the DFT code. On 33 measured gas-phase bond lengths, PBE0-D3(BJ) is off by a mean of 0.009 Å (0.5%), and passes the marks that were set beforehand."], "members": [{"member": "GeMe(NH2)3 (Z = Me)", "PBE0-D3(BJ)": 1.836}, {"member": "GeCl(NH2)3 (Z = Cl)", "PBE0-D3(BJ)": 1.811}, {"member": "Ge(NH2)4 (Z = NH2, amido)", "PBE0-D3(BJ)": 1.826}]}]}